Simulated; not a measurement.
{"formula": "BiOCl", "space_group": "P4/nmm", "property": "phonon spectrum", "method": {"name": "harmonic phonons by finite displacements in r²SCAN+rVV10", "program": "The DFT code for the forces and phonopy 4.13 for the interpolation, with our own scripts for the force constants and sums", "known_error": "In our tests of r²SCAN on insulators without moments, the highest optical frequency at Γ, without any longitudinal shift, was typically 1.3% from the measured one (91 crystals) and the entropy at 298 K 1.2% (62), with nine in ten within about 6 and 4%, but one soft polar mode was 30% too low."}, "notes": ["The force constants are from frozen waves at 12 distinct wavevectors, on a superlattice that is at least 14 Å across.", "The LO–TO splitting is from Born charges and ε∞ found by perturbation theory with r²SCAN.", "The optical frequencies at Γ are without the shift of the longitudinal modes.", "The sums over the modes are given whether or not the crystal survives to each temperature, and leave out anharmonicity and thermal expansion.", "An instability between the calculated wavevectors could be missed, as could a weak one to a uniform strain.", "The Debye temperature is that of a Debye spectrum with the same mean frequency, and can lie far from the usual one, which rests on the sound waves.", "The dispersion's lines are in the reciprocal axes of the conventional cell, and run from Γ up to the wave that doubles the primitive cell. A point with * is interpolated, which is least sure for the lowest branches, and can make a real mode imaginary. At ζ = 0 the longitudinal modes have their shift for that direction.", "The vibrations are calculated without spin–orbit coupling, which can shift them with such heavy atoms.", "The remaining notes are on the crystal's structure and ground state.", "Without spin–orbit coupling, a wide gap in r²SCAN+rVV10 of an oxide of Bi is typically within about 10% of the measured edge of absorption.", "With spin–orbit coupling a gap in r²SCAN+rVV10 is usually too narrow, so it needn't be nearer the real one than the gap without."], "values": {"has_imaginary_modes": false, "highest_frequency_cm-1": 542, "optical_frequencies_at_gamma_cm-1": [70, 70, 88, 88, 135, 149, 151, 151, 203, 291, 291, 404, 452, 452, 487], "highest_longitudinal_frequency_at_gamma_cm-1": 541, "frequencies_at_zone_boundary_cm-1": {"Z": [24, 24, 40, 70, 70, 115, 115, 129, 129, 138, 198, 199, 291, 291, 404, 452, 452, 542], "R": [62, 62, 72, 72, 132, 132, 150, 150, 151, 151, 178, 178, 391, 391, 395, 395, 440, 440], "X": [62, 62, 78, 78, 132, 132, 150, 150, 151, 151, 176, 176, 391, 391, 395, 395, 444, 444], "M": [75, 75, 93, 93, 128, 128, 160, 160, 165, 165, 168, 168, 264, 264, 328, 328, 512, 512], "A": [76, 76, 98, 98, 125, 125, 160, 160, 162, 162, 165, 165, 264, 264, 328, 328, 506, 506]}, "dispersion_cm-1": {"(ζ, 0, 0)": {"ζ = 0": [0, 0, 0, 70, 70, 88, 135, 149, 151, 151, 175, 203, 291, 404, 450, 452, 452, 487], "ζ = 1/8*": [21, 29, 45, 70, 85, 97, 138, 145, 150, 152, 171, 200, 302, 401, 445, 448, 449, 482], "ζ = 1/4": [41, 47, 68, 81, 114, 117, 139, 143, 150, 155, 159, 195, 330, 394, 424, 438, 442, 473], "ζ = 3/8*": [56, 59, 66, 91, 136, 138, 138, 139, 146, 156, 163, 187, 364, 389, 403, 420, 438, 458], "ζ = 1/2": [62, 62, 78, 78, 132, 132, 150, 150, 151, 151, 176, 176, 391, 391, 395, 395, 444, 444]}, "(ζ, ζ, 0)": {"ζ = 0": [0, 0, 0, 70, 70, 88, 135, 149, 151, 151, 175, 203, 291, 404, 450, 452, 452, 487], "ζ = 1/8*": [29, 30, 66, 82, 88, 94, 140, 143, 149, 153, 174, 199, 284, 396, 437, 440, 462, 483], "ζ = 1/4": [54, 58, 95, 96, 99, 120, 139, 143, 151, 157, 159, 195, 267, 379, 390, 398, 481, 490], "ζ = 3/8*": [72, 74, 90, 92, 117, 132, 147, 148, 159, 162, 164, 185, 262, 314, 349, 351, 500, 504], "ζ = 1/2": [75, 75, 93, 93, 128, 128, 160, 160, 165, 165, 168, 168, 264, 264, 328, 328, 512, 512]}, "(0, 0, ζ)": {"ζ = 0": [0, 0, 0, 70, 70, 88, 88, 149, 151, 151, 190, 203, 291, 291, 404, 452, 452, 541], "ζ = 1/8*": [10, 10, 15, 70, 70, 91, 91, 147, 149, 149, 191, 203, 291, 291, 404, 452, 452, 542], "ζ = 1/4*": [18, 18, 28, 70, 70, 98, 98, 143, 143, 143, 193, 202, 291, 291, 404, 452, 452, 542], "ζ = 3/8*": [23, 23, 37, 70, 70, 108, 108, 135, 135, 139, 196, 201, 291, 291, 404, 452, 452, 542], "ζ = 1/2": [24, 24, 40, 70, 70, 115, 115, 129, 129, 138, 198, 199, 291, 291, 404, 452, 452, 542]}}, "density_of_states": {"bin_width_cm-1": 40, "percent_of_modes": [2, 13, 11, 29, 11, 0, 2, 3, 4, 9, 5, 6, 5, 0]}, "mean_frequency_cm-1": 215, "mean_frequency_by_element_cm-1": {"Bi": 100, "O": 392, "Cl": 153}, "debye_temperature_of_the_mean_frequency_K": 412, "widest_gap_cm-1": 58, "branch_groups": [{"branches": 12, "range_cm-1": [0, 203], "kinetic_energy_percent": {"Bi": 49, "Cl": 49}}, {"branches": 6, "range_cm-1": [261, 542], "kinetic_energy_percent": {"O": 97}}], "zero_point_energy_meV_per_atom": 40.0, "vibrational_free_energy_meV_per_atom": {"50 K": 39, "100 K": 35, "200 K": 18, "298 K": -10, "600 K": -136, "1000 K": -362}, "vibrational_entropy_J_per_K_mol_atoms": {"50 K": 3.8, "100 K": 11.1, "200 K": 22.8, "298 K": 31.3, "600 K": 47.6, "1000 K": 60.1}, "isochoric_heat_capacity_J_per_K_mol_atoms": {"50 K": 7.1, "100 K": 13.8, "200 K": 19.9, "298 K": 22.2, "600 K": 24.2, "1000 K": 24.7}, "isochoric_specific_heat_at_298_K_J_per_g_K": 0.256, "mean_on_site_force_constant_N_per_m": {"Bi": 160, "O": 151, "Cl": 53}, "rms_displacement_along_one_axis_at_298_K_Å": {"Bi": 0.087, "O": 0.085, "Cl": 0.108}, "rms_displacement_along_one_axis_at_0_K_Å": {"Bi": 0.032, "O": 0.055, "Cl": 0.058}, "rms_displacement_by_axis_at_298_K_Å": {"Bi": {"c": 0.092, "perpendicular to c": 0.084}, "O": {"c": 0.095, "perpendicular to c": 0.079}, "Cl": {"c": 0.104, "perpendicular to c": 0.109}}}, "measured": ["Measured: Debye temperature 205 K (single crystal, calorimetric, relaxation calorimetry).", "Measured: Debye temperature 205 K (matlockite (PbFCl type), single crystal).", "Measured: heat capacity 74.04 J/(mol K), or 24.68 J/(K·mol of atoms) (298 K).", "Measured: heat capacity 74 J/(mol K) (298 K).", "Measured: standard entropy 102 J/(mol K), or 34 J/(K·mol of atoms) (298 K).", "Measured: standard entropy 102.5 J/(mol K) (tetragonal, 298 K).", "Measured: standard entropy 102 J/(mol K) (298 K)."], "structure": {"origin_choice": 2, "cell": {"a": 3.887, "c": 7.377}, "sites": [["Bi", "2c", 0.25, 0.25, 0.17], ["O", "2a", 0.75, 0.25, 0], ["Cl", "2c", 0.25, 0.25, 0.6492]], "relaxed_in": "r²SCAN+rVV10", "starting_structure": "a measured one from the Crystallography Open Database"}, "ground_state": {"method": "r²SCAN+rVV10", "program": "dft", "energy_above_hull_meV_per_atom": 0, "magnetic_order": "none"}, "notes_on_the_results": {"notes": ["The zone's boundary is listed only where a wave doubles the cell. The softest mode there has 93% of its kinetic energy on Bi, and moves the atoms mostly perpendicular to c. Bi moves furthest."]}, "run_times": {"this_property": ["r²SCAN+rVV10 single point, 20 runs: from 7 s (6 atoms, 128 k-points) to 23 s (12 atoms, 64 k-points) on 4 vCPUs (AMD EPYC), summing to 5.8 min.", "r²SCAN+rVV10 single point, 18 runs (24 atoms, 32 k-points): 10 to 13 s each on 16 vCPUs (AMD EPYC), summing to 3.6 min.", "r²SCAN DFPT permittivity and Born charges with their ground state (6 atoms, 72 k-points, further k-points of its own for the field's response): 16 s on 4 vCPUs (AMD EPYC).", "phonopy, phonon spectrum and thermal properties from given force constants (6 atoms): 2 s on 4 vCPUs (AMD EPYC).", "phonopy, phonon density of states from given force constants (6 atoms): 2 s on 4 vCPUs (AMD EPYC).", "phonopy, phonon dispersion from given force constants (6 atoms): 2 s on 4 vCPUs (AMD EPYC).", "Together these used 83 vCPU-minutes."]}}